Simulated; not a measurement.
{"material": "amorphous As₂₉Ge₂₂Sb₁₀Te₃₉", "family": "selector and phase-change alloys", "design": {"base": "Te", "second": "Sb", "second_percent": 10, "third": "Ge", "third_percent": 22, "fourth": "As", "fourth_percent": 29}, "nominal_atomic_percent": {"As": 29.0, "Ge": 22.0, "Sb": 10.0, "Te": 39.0}, "method": "A learned potential (a NEP) cooled 6 melts of about 100 atoms (starting temperature 1200 K) at 0.7 K/ps, under 0.3 GPa, and another, PET-MAD, annealed them. r²SCAN+rVV10 then relaxed each glass's atoms and volume at 0 K. The melts were cooled under a load, which was chosen to bring six trial glasses near their measured densities. So fast a quench leaves more disorder than a real glass has, and the composition may really crystallise or unmix. VASP then calculated the cells in r²SCAN+rVV10 at one k-point, without spin. A cell counts as relaxed if no force is over 0.15 eV/Å. A learned potential proposes how the ions follow a strain or a field, and directions in which it slides are pinned. That can leave one cell's modulus a fifth too high. The moduli are Voigt's averages, an upper bound. Neighbours are counted within 0.4 Å of the sum of their covalent radii but not across four-membered rings, and their means are over the atoms. The mean bond length averages each kind of bond's median. The formation energy is from the elements' crystals and molecules, whose runs had their own cutoff and k-meshes, with no correction. The electrons' responses are plain r²SCAN's. The spectrum is of independent electrons on a finer mesh, with the empty bands raised by HSE06's shift. Tauc's line is fitted where α is 100,000 to 400,000 per cm. The index is at 1550 nm, from that spectrum alone. The index leaves out the defects' absorption, below the Tauc gap or under 0.25 eV in r²SCAN. A nearly gapless cell's index can be a fifth from the others'.", "check_against_measurements": {"summary": "Against measurements on chalcogenide films and glasses, this method's mean error, and its root-mean-square error in a change, were: density 3% low and 4% (32 cases, and 1 with no value); Young's modulus 14% low and 20% (32 cases); index 7% high and 11% (18 cases); dielectric constant κ 4% high and 24% (8 cases, and 2 with no value); Tauc gap 22% low and 29% (27 cases). Over amorphous materials of all sorts, they were 1% high and 2% for 50 bond lengths, and 1% high and 13% for 53 coordination numbers. Between like materials the Tauc gap did no better than predicting no change. There were too few cases to judge dielectric constant κ. No formation energy or thermal conductivity was compared.", "properties": {"density": {"bar": "met", "least_change_taken_as_resolved": "10%"}, "Young's modulus": {"bar": "missed, with an error in a change of 20%, against a bar of 13% and 44% for predicting no change", "least_change_taken_as_resolved": "22%"}, "refractive index": {"bar": "missed, with an error in a change of 11%, against a bar of 3.5% and 22% for predicting no change", "least_change_taken_as_resolved": "13%"}, "mean bond length": {"bar": "missed, with an error in a change of 2.7% among films, against a bar of 2% and 22% for predicting no change", "least_change_taken_as_resolved": "4%"}, "mean coordination number": {"bar": "missed, with an error in a change of 13% (15% among films), against a bar of 10% and 69% for predicting no change", "least_change_taken_as_resolved": "17%"}}, "failed": {"Tauc gap, between like materials": "an error in a change of 29%, against a bar of 9% and 24% for predicting no change"}}, "remarks": ["Tauc's line is fitted to the cells' mean r²SCAN spectrum of independent electrons, raised by that much, where α is 100,000 to 400,000 cm⁻¹."], "caution": "Some of these results are doubtful; see the notes after them.", "density_g_per_cm3": {"mean": 5.389, "standard_error": 0.04, "cells": 6}, "youngs_modulus_gpa": {"mean": 26.192, "standard_error": 1.099, "cells": 6}, "refractive_index": {"mean": 4.6, "standard_error": 0.112, "cells": 4}, "static_dielectric_constant": {"mean": 25.298, "standard_error": 1.277, "cells": 3}, "tauc_gap_ev": {"mean": 0.551, "standard_error": 0.037, "cells": 4}, "mean_coordination": {"mean": 2.877, "standard_error": 0.019, "cells": 6}, "mean_bond_length_angstrom": {"mean": 2.636, "standard_error": 0.005, "cells": 6}, "formation_energy_ev_per_atom": {"mean": 0.067, "standard_error": 0.002, "cells": 6}, "reuss_lower_bound_on_youngs_modulus_gpa": 23.463, "neighbours": {"As": {"As": {"number": 1.368, "median_distance_angstrom": 2.492}, "Ge": {"number": 0.902, "median_distance_angstrom": 2.489}, "Sb": {"number": 0.299, "median_distance_angstrom": 2.718}, "Te": {"number": 0.489, "median_distance_angstrom": 2.648}}, "Ge": {"As": {"number": 1.189, "median_distance_angstrom": 2.489}, "Ge": {"number": 0.182, "median_distance_angstrom": 2.496}, "Sb": {"number": 0.136, "median_distance_angstrom": 2.747}, "Te": {"number": 2.227, "median_distance_angstrom": 2.651}}, "Sb": {"As": {"number": 0.867, "median_distance_angstrom": 2.718}, "Ge": {"number": 0.3, "median_distance_angstrom": 2.747}, "Sb": {"number": 0.133, "median_distance_angstrom": 2.878}, "Te": {"number": 1.95, "median_distance_angstrom": 2.881}}, "Te": {"As": {"number": 0.363, "median_distance_angstrom": 2.648}, "Ge": {"number": 1.256, "median_distance_angstrom": 2.651}, "Sb": {"number": 0.5, "median_distance_angstrom": 2.881}, "Te": {"number": 0.043, "median_distance_angstrom": 2.812}}}, "spectrum": {"note": "Near and below the gap it includes the defect states that so fast a quench leaves.", "photon_energy_ev": [0.1, 0.6, 1.1, 1.6, 2.1, 2.6, 3.1, 3.6], "epsilon_2": [0.0, 3.28, 7.949, 12.884, 15.048, 16.241, 16.241, 15.423]}, "notes_on_the_results": {"remarks": ["Cell 3 gave no response to a field. The electrons didn't reach self-consistency.", "Cell 4's response to a field is kept, but is doubtful. Its gap in r²SCAN is under 0.25 eV on the spectrum's finer mesh, and defect levels often inflate such a cell's ε∞, which here is 16.5.", "Where a cell's gap on that mesh is over 0.25 eV, ε∞ is 15.7, 15.7.", "HSE06's highest filled and lowest empty levels at Γ, which may be a defect's, lie 0.79, 0.73, 0.64, 0.66 eV apart in the cells. It puts the six levels on each side of the gap 0.29 eV further apart, on average, than r²SCAN does.", "The cells' own indices are 4.438, 4.503, 4.936, 4.528, and those cells' mean density is 5.394 g/cm³.", "These cells' mean spectrum absorbs at the index's wavelength (α is about 40,000 cm⁻¹), so that figure is the real part."]}, "run_times": ["melt and quench on a learned NEP in LAMMPS, and an anneal on PET-MAD-S 1.6, 6 runs (97 to 103 atoms): 1,087 to 2,005 s each on 4 vCPUs (AMD EPYC).", "r²SCAN+rVV10 relaxation in VASP, 6 runs (97 to 103 atoms): 511 to 1,121 s each on 16 vCPUs (AMD EPYC).", "r²SCAN response to a field in VASP, 3 runs (97 to 103 atoms): 1,778 to 3,628 s each on 16 vCPUs (AMD EPYC, Intel Xeon).", "r²SCAN+rVV10 force constants in VASP, 3 runs (97 to 103 atoms): 539 to 649 s each on 16 vCPUs (AMD EPYC, Intel Xeon).", "r²SCAN+rVV10 elastic constants in VASP, 6 runs (97 to 103 atoms): 588 to 1,578 s each on 16 vCPUs (AMD EPYC, Intel Xeon).", "HSE06 levels in VASP, 4 runs (97 to 103 atoms): 175 to 277 s each on 16 vCPUs (AMD EPYC).", "r²SCAN optical spectrum in VASP, 4 runs (97 to 103 atoms): 337 to 862 s each on 16 vCPUs (AMD EPYC, Intel Xeon).", "r²SCAN response to a field in VASP, with no result: 7,732 s on 16 vCPUs (AMD EPYC)."]}